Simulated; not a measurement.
{"material": "amorphous SiO₂/largely crystalline HfO₂ with an oxide layer of Sc, at 3.6×10¹⁴ cations/cm²", "family": "thinner and thicker dipole layers between amorphous silica and largely crystalline hafnia", "design": {"dopant": "Sc", "codopant": null, "share": 50, "cations": 4}, "added_cations_1e14_per_cm2": {"Sc": 3.63}, "method": "Learned potentials made this structure. NEP89 quenched the two films, and PET-MAD relaxed them, and then, with every mass set to 25 u, melted the middle of the stack at 5000 K, held it at 3200 K for 4.5 ps, cooled it to 1400 K in 9 ps and then to 100 K, and relaxed it. r²SCAN at 500 eV (PAW, Γ point, dipole correction) then relaxed it for up to 12 steps, towards 0.12 eV/Å. Atoms tagged 0 stayed where the potentials put them, and those tagged 2 moved as one body. The undoped stacks' and crystalline oxides' values were calculated beforehand in the DFT code, with the same PAW files. A threshold shift is the vacuum step of a blank, which is the same stack with a layer of HfO₂, less this stack's. The blank's layer has as many cations as this one. What HSE06 adds to the blank is taken from a blank with eight. No cell was tested for whether bonds still join the silica to the hafnia.", "check_against_measurements": "At this dose the method failed its check. With La, Al and Y, mean shifts from the blank were 0.165 V off, where predicting no shift gives 0.166, though the three came out in the measured order. From the stack with no layer, which wasn't the check's zero, they were 0.05 V off. The measured values were interpolated or scaled from other doses, and the other elements and quantities are unchecked at this one. Measured with Sc alone, in other stacks: −0.05 V for a whole film of its oxide, with fixed charge taken out (Adachi et al., ECS Transactions 11(4), 157, 2007).", "limits": "There is no silicon channel, gate metal or fixed charge, and the layer was put at the interface by hand. The potentials have no explicit long-range electrostatics. PET-MAD's energies favour large dipoles more than r²SCAN's do, so it probably exaggerates differences between layers. The slab's free faces can set its gap. The melt's height is fixed by an assumed volume for each oxide, which the added thickness mostly repeats.", "note": "This is one small glass. Its step scatters from glass to glass by 0.6 to 1.2 V, depending on the layer, so only the mean of many is a prediction. A state's shares are as the DFT code divides it among the atoms, and another division would give other shares.", "zero_of_the_shifts": "The blank only adds HfO₂ to HfO₂, which should shift nothing, yet its vacuum step lies 0.21 ± 0.05 V from that of the stack with no layer, for an unknown cause. So the zero of these shifts is unsure by about that much, and those from the blank were mostly more negative than the measured ones. This layer's mean shift is negative from the blank and positive from the stack with no layer, so the calculation doesn't show which way it moves a threshold.", "threshold_shift_of_all_cells_V": {"mean": -0.007, "standard_error": 0.067, "cells": 128, "mean_from_the_stack_with_no_layer": 0.206}, "r2SCAN": {"vacuum_step_hafnia_less_silica_eV": -0.933, "slab_gap_eV": 3.782, "highest_filled_state_shares": {"O": 0.95, "Si": 0.0, "Hf": 0.05, "Sc": 0.0}, "lowest_empty_state_shares": {"O": 0.25, "Si": 0.01, "Hf": 0.09, "Sc": 0.65}, "threshold_shift_V": -0.38, "largest_force_left_eV_per_angstrom": 0.047, "dopants": {"Sc": {"effective_coordination_number": 4.95, "oxygen_bond_angstrom": 2.079, "share_of_its_oxygens_on_Si": 0.38, "share_of_its_oxygens_on_Hf": 0.69}}, "Si_O_Si_bridges": 43, "oxygens_on_one_Si": 10, "O_O_bonds": 0}, "structure_from_the_learned_potentials": {"cell_angstrom": [10.5, 10.5, 27.0], "elements": "O Si O Si O O O Si Si Si Si O O O O O O O Si O O O O O O O O Si Si O O O Si Si Si Si O O O O O Si O Si Si O O Si O O O Si Si Si O O Si O O O O O O O O O O Si Si O O Si O O O O Hf O Hf O Hf O O O O O O O Hf O O O O Hf O Hf Hf Hf Hf Hf O O O O O O O O Hf Hf O O O O O O O O Hf Hf O O Hf O Hf O O Hf O Hf O Hf O O Hf O Hf O Hf Hf O Hf O O Sc O Sc Sc O O O Sc O O", "tags": "1110001101110111100011001101110100101100111100011110000000010000010000011221121111111212211212212211222212111121112221121222222221121121221211221111111111", "positions_angstrom": [[0.695, 7.469, 13.514], [5.559, 0.384, 12.958], [6.758, 2.63, 9.774], [8.991, 2.382, 6.335], [5.299, 9.043, 7.234], [9.316, 6.219, 5.249], [4.078, 1.073, 13.084], [8.954, 10.491, 11.3], [4.609, 7.704, 7.817], [1.809, 4.376, 11.356], [6.711, 2.935, 11.355], [1.642, 9.776, 9.343], [9.418, 9.768, 7.596], [1.564, 1.647, 13.425], [6.895, 5.615, 9.625], [5.636, 6.719, 11.63], [4.263, 5.252, 9.589], [3.86, 3.095, 8.122], [1.38, 1.75, 6.694], [6.755, 5.609, 5.241], [2.853, 3.378, 12.1], [4.838, 7.899, 9.387], [10.026, 8.776, 5.248], [5.055, 3.831, 5.982], [5.646, 4.138, 11.514], [8.74, 0.96, 9.975], [8.08, 2.36, 7.689], [5.566, 5.464, 10.543], [2.064, 7.256, 12.692], [2.045, 8.399, 11.522], [10.437, 7.407, 7.447], [0.256, 4.048, 11.743], [5.292, 5.45, 5.915], [2.692, 6.386, 6.266], [2.5, 0.626, 9.314], [8.342, 5.941, 8.875], [8.989, 5.794, 12.806], [9.35, 5.377, 10.029], [0.071, 2.704, 6.607], [8.96, 0.892, 5.63], [1.957, 4.196, 9.742], [2.78, 1.769, 12.364], [2.119, 5.859, 11.87], [0.934, 9.093, 10.603], [9.948, 10.167, 6.098], [8.339, 5.241, 7.434], [8.464, 3.611, 5.416], [7.595, 1.513, 8.968], [7.948, 9.255, 11.118], [0.034, 10.13, 11.432], [6.319, 1.492, 11.999], [4.161, 2.634, 6.6], [5.199, 0.071, 7.749], [8.218, 5.172, 5.815], [0.951, 0.298, 6.096], [2.693, 2.35, 5.928], [10.4, 7.28, 5.816], [2.547, 5.174, 7.359], [3.906, 0.121, 8.727], [10.336, 8.175, 9.856], [8.208, 7.57, 8.716], [5.4, 6.366, 7.282], [3.919, 6.022, 5.232], [6.625, 0.3, 8.457], [1.715, 1.569, 8.257], [2.612, 1.161, 10.846], [4.995, 1.237, 6.623], [9.597, 8.398, 8.446], [3.162, 4.442, 8.687], [3.12, 7.67, 7.16], [1.366, 6.71, 5.414], [9.315, 4.77, 11.56], [4.943, 0.941, 16.1], [1.634, 9.754, 21.764], [1.635, 6.256, 21.768], [9.946, 2.776, 17.867], [5.953, 2.752, 16.271], [1.632, 2.753, 21.764], [9.467, 7.25, 14.452], [10.364, 6.323, 18.147], [3.68, 1.022, 17.677], [7.529, 1.278, 16.46], [7.832, 6.483, 17.668], [5.223, 6.365, 18.137], [4.769, 4.455, 16.248], [4.039, 4.506, 19.755], [0.052, 8.157, 15.999], [9.289, 4.511, 19.754], [2.785, 8.004, 21.34], [8.034, 8.374, 15.487], [2.7, 9.538, 17.527], [9.292, 8.003, 19.755], [1.853, 3.997, 15.836], [2.782, 1.004, 21.337], [6.56, 1.006, 19.951], [3.062, 4.501, 17.352], [0.199, 9.754, 20.235], [5.45, 6.255, 20.239], [3.941, 7.894, 17.681], [9.148, 7.942, 17.585], [9.286, 1.01, 19.752], [1.314, 4.506, 19.95], [9.325, 9.758, 21.703], [9.323, 2.758, 21.704], [7.411, 4.215, 16.537], [9.327, 6.255, 21.71], [8.781, 0.752, 12.705], [2.646, 6.471, 17.417], [1.084, 9.814, 16.421], [6.304, 5.998, 16.478], [6.564, 4.507, 19.949], [8.151, 3.606, 11.857], [2.703, 2.69, 18.065], [6.552, 6.02, 14.445], [4.035, 1.005, 19.754], [6.886, 6.255, 21.768], [4.076, 9.756, 21.712], [5.282, 7.996, 15.976], [8.329, 1.378, 14.454], [8.031, 1.006, 21.336], [5.232, 9.728, 18.056], [4.076, 6.253, 21.708], [8.035, 8.005, 21.339], [1.319, 8.005, 19.948], [2.782, 4.503, 21.338], [6.883, 2.757, 21.766], [6.566, 8.004, 19.95], [5.446, 2.757, 20.238], [6.885, 9.754, 21.765], [9.106, 0.961, 17.687], [10.033, 0.688, 15.772], [5.447, 9.754, 20.239], [7.936, 9.65, 17.753], [10.491, 9.882, 18.069], [0.196, 2.756, 20.235], [9.344, 5.656, 15.508], [8.033, 4.506, 21.338], [1.31, 1.005, 19.948], [0.961, 2.414, 15.146], [0.198, 6.256, 20.239], [5.368, 2.487, 18.134], [6.424, 9.779, 16.358], [4.041, 8.011, 19.757], [4.073, 2.755, 21.707], [8.083, 4.489, 14.307], [3.387, 7.366, 13.608], [6.172, 8.484, 10.688], [5.285, 7.425, 13.577], [5.392, 9.351, 12.371], [9.552, 2.994, 14.585], [2.1, 1.031, 16.111], [9.215, 4.784, 17.603], [6.907, 2.813, 14.356], [6.506, 0.088, 14.281]]}, "structure_after_r2SCAN": {"cell_angstrom": [10.5, 10.5, 27.0], "elements": "O Si O Si O O O Si Si Si Si O O O O O O O Si O O O O O O O O Si Si O O O Si Si Si Si O O O O O Si O Si Si O O Si O O O Si Si Si O O Si O O O O O O O O O O Si Si O O Si O O O O Hf O Hf O Hf O O O O O O O Hf O O O O Hf O Hf Hf Hf Hf Hf O O O O O O O O Hf Hf O O O O O O O O Hf Hf O O Hf O Hf O O Hf O Hf O Hf O O Hf O Hf O Hf Hf O Hf O O Sc O Sc Sc O O O Sc O O", "tags": "1110001101110111100011001101110100101100111100011110000000010000010000011221121111111212211212212211222212111121112221121222222221121121221211221111111111", "positions_angstrom": [[0.483, 7.429, 13.303], [5.401, 0.402, 12.801], [6.66, 2.654, 9.685], [8.991, 2.382, 6.335], [5.299, 9.043, 7.234], [9.316, 6.219, 5.249], [3.942, 1.09, 12.995], [8.928, 10.505, 11.25], [4.609, 7.704, 7.817], [1.754, 4.402, 11.303], [6.635, 2.933, 11.27], [1.627, 9.755, 9.286], [9.418, 9.768, 7.596], [1.391, 1.716, 13.278], [6.892, 5.655, 9.645], [5.566, 6.748, 11.593], [4.25, 5.266, 9.572], [3.86, 3.095, 8.122], [1.38, 1.75, 6.694], [6.755, 5.609, 5.241], [2.805, 3.414, 12.047], [4.812, 7.898, 9.379], [10.026, 8.776, 5.248], [5.055, 3.831, 5.982], [5.619, 4.16, 11.493], [8.697, 0.994, 9.955], [8.08, 2.36, 7.689], [5.541, 5.488, 10.532], [1.924, 7.261, 12.616], [2.017, 8.452, 11.504], [10.437, 7.407, 7.447], [0.212, 4.073, 11.741], [5.292, 5.45, 5.915], [2.692, 6.386, 6.266], [2.485, 0.605, 9.285], [8.342, 5.941, 8.875], [8.782, 5.795, 12.632], [9.369, 5.327, 9.96], [0.071, 2.704, 6.607], [8.96, 0.892, 5.63], [1.924, 4.19, 9.7], [2.658, 1.809, 12.288], [2.071, 5.898, 11.754], [0.915, 9.121, 10.569], [9.948, 10.167, 6.098], [8.339, 5.241, 7.434], [8.464, 3.611, 5.416], [7.557, 1.535, 8.951], [7.953, 9.24, 11.091], [0.017, 10.188, 11.362], [6.209, 1.474, 11.855], [4.161, 2.634, 6.6], [5.199, 0.071, 7.749], [8.218, 5.172, 5.815], [0.951, 0.298, 6.096], [2.693, 2.35, 5.928], [10.4, 7.28, 5.816], [2.547, 5.174, 7.359], [3.906, 0.121, 8.727], [10.32, 8.174, 9.859], [8.208, 7.57, 8.716], [5.4, 6.366, 7.282], [3.919, 6.022, 5.232], [6.625, 0.3, 8.457], [1.715, 1.569, 8.257], [2.541, 1.177, 10.789], [4.995, 1.237, 6.623], [9.597, 8.398, 8.446], [3.162, 4.442, 8.687], [3.12, 7.67, 7.16], [1.366, 6.71, 5.414], [9.252, 4.727, 11.484], [4.62, 1.051, 15.837], [1.234, 9.865, 21.49], [1.235, 6.368, 21.495], [9.636, 2.877, 17.626], [5.62, 2.85, 15.992], [1.233, 2.865, 21.491], [9.222, 7.3, 14.224], [10.019, 6.438, 17.876], [3.326, 1.156, 17.404], [7.207, 1.417, 16.256], [7.486, 6.569, 17.474], [4.815, 6.42, 17.865], [4.48, 4.564, 15.94], [3.639, 4.618, 19.481], [-0.23, 8.262, 15.722], [8.889, 4.623, 19.48], [2.385, 8.116, 21.066], [7.755, 8.378, 15.314], [2.36, 9.64, 17.261], [8.893, 8.115, 19.481], [1.615, 4.129, 15.564], [2.382, 1.116, 21.063], [6.16, 1.118, 19.678], [2.82, 4.647, 17.114], [-0.201, 9.866, 19.961], [5.05, 6.367, 19.965], [3.58, 8.0, 17.403], [8.811, 8.029, 17.295], [8.886, 1.122, 19.478], [0.914, 4.618, 19.676], [8.926, 9.87, 21.429], [8.924, 2.87, 21.431], [7.104, 4.306, 16.285], [8.927, 6.367, 21.437], [8.702, 0.748, 12.645], [2.294, 6.591, 17.114], [0.752, 9.923, 16.162], [5.998, 6.086, 16.267], [6.164, 4.619, 19.675], [8.116, 3.529, 11.718], [2.371, 2.84, 17.778], [6.333, 6.119, 14.252], [3.636, 1.117, 19.481], [6.486, 6.367, 21.494], [3.676, 9.868, 21.439], [5.002, 8.094, 15.741], [8.087, 1.49, 14.288], [7.631, 1.118, 21.063], [4.872, 9.84, 17.798], [3.676, 6.365, 21.434], [7.636, 8.116, 21.065], [0.919, 8.117, 19.675], [2.382, 4.615, 21.065], [6.483, 2.869, 21.492], [6.166, 8.116, 19.677], [5.046, 2.868, 19.965], [6.485, 9.866, 21.491], [8.789, 1.065, 17.441], [9.713, 0.789, 15.544], [5.047, 9.866, 19.966], [7.608, 9.761, 17.519], [10.151, 9.967, 17.803], [-0.204, 2.868, 19.962], [9.073, 5.751, 15.324], [7.634, 4.618, 21.064], [0.91, 1.117, 19.674], [0.698, 2.565, 14.933], [-0.202, 6.368, 19.965], [4.998, 2.631, 17.853], [6.114, 9.884, 16.166], [3.641, 8.123, 19.484], [3.673, 2.867, 21.433], [7.786, 4.578, 14.128], [3.185, 7.381, 13.607], [6.187, 8.453, 10.627], [5.084, 7.537, 13.484], [5.262, 9.379, 12.204], [9.279, 3.12, 14.407], [1.761, 1.156, 15.918], [8.89, 4.879, 17.347], [6.625, 2.903, 14.104], [6.322, 0.128, 14.128]]}, "run_times": ["melt and quench of 2 cells with the learned potential PET-MAD, 64 runs (154 atoms): 1,883 to 4,346 s each on 4 vCPUs (AMD EPYC, Intel Xeon).", "r²SCAN relaxation, 128 runs (154 atoms): 101 to 874 s each on 16 vCPUs (AMD EPYC, Intel Xeon).", "HSE06 single point, 4 runs (154 atoms): 328 to 434 s each on 16 vCPUs (AMD EPYC)."]}